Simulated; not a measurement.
{"formula": "SrLaNi2Sb2", "space_group": "P-3m1", "property": "orbital make-up of the electronic states", "method": {"name": "r²SCAN, with Löwdin's projections of the states", "program": "our DFT code", "known_error": "In our tests on 61 crystals, our DFT code and VASP agreed within 0.05 eV on a centre and 1 point on a share nine times in ten, but another choice of orbitals often changes a share by 10 to 60% of itself, and typically moves a centre by 0.1 eV, or by 0.3 for an early metal's d and 0.7 for a metal's p."}, "notes": ["Our DFT code projects the states on free atoms' orbitals, made orthogonal by Löwdin's method, and our own script averages over energy, so counts and shares are approximate.", "A shell's centre is the mean energy of the middle 80% of its filled states, over all its element's atoms, and its marks are the means around their 10% and 90% points. Its count includes its share of the bonds, so a formally empty shell has one too.", "Energies are from the Fermi level, and states are counted down to −12 eV, or −17 for La 5d, Sb 5s and Sb 5p. A shell may have gaps between its marks, so its centre is a mean and needn't be a level. Weight in a distant band can pull a mark far out, and the centre too.", "Densities of states are of both spins, and are converged to about 5%, except beside narrow peaks and in dips. Those at the Fermi level are averaged over about 0.1 eV, so beside a steep edge they take in its tail.", "The rest of the states lies in shells that aren't named, such as most elements' outer s, or in no orbital, as between the atoms. Most metals' empty p shells aren't projected on, so their neighbours' counts and shares take in part of that weight.", "The empty d shell of Sr is projected on for the shares, and not for the counts.", "The d shells of Sr and La are wide enough to take in part of the neighbours' states, so their weight in the filled states and at the Fermi level can be too high.", "The f shell of La is empty in the free atom, so its count is mixed in from other states, and its weight in the filled states and at the Fermi level depends much on the projection.", "These states are calculated without spin–orbit coupling, which would split Sb 5p."], "values": {"filled_shells": {"La 5d": {"electrons_per_atom": 2.1, "centre_eV": -2.3, "lower_mark_eV": null, "upper_mark_eV": -0.5}, "La 4f": {"electrons_per_atom": 0.2, "centre_eV": -1.33, "lower_mark_eV": -3.8, "upper_mark_eV": -0.3}, "Ni 3d": {"electrons_per_atom": 9.0, "centre_eV": -1.25, "lower_mark_eV": -2.6, "upper_mark_eV": -0.5}, "Sb 5s": {"electrons_per_atom": 1.6, "centre_eV": -9.46, "lower_mark_eV": -9.9, "upper_mark_eV": -7.4}, "Sb 5p": {"electrons_per_atom": 4.1, "centre_eV": -2.71, "lower_mark_eV": -4.3, "upper_mark_eV": -0.5}}, "states_at_the_fermi_level_per_eV_per_atom": 0.32, "mean_states_per_eV_per_atom_in_ranges_from_the_fermi_level": {"−1.5 to 0 eV": 1.99, "−0.3 to 0 eV": 0.95, "0 to 0.3 eV": 0.33, "0 to 1.5 eV": 0.43}, "shares_at_the_fermi_level_percent": {"Ni 3d": 47, "Sb 5p": 26, "La 5d": 12, "Sr 4d": 6, "La 4f": 2, "Sb 5s": 1, "the rest": 7}, "states_at_the_fermi_level_per_eV_per_atom_of_its_element": {"Sr 4d": 0.11, "La 5d": 0.23, "La 4f": 0.046, "Ni 3d": 0.45, "Sb 5s": 0.009, "Sb 5p": 0.25}}, "structure": {"cell": {"a": 4.359, "c": 8.977}, "sites": [["Sr", "1a", 0, 0, 0], ["La", "1b", 0, 0, 0.5], ["Ni", "2d", "1/3", "2/3", 0.2713], ["Sb", "2d", "1/3", "2/3", 0.7462]], "relaxed_in": "r²SCAN", "starting_structure": "a calculated one from the Alexandria database"}, "ground_state": {"method": "r²SCAN", "program": "our DFT code", "energy_above_hull_meV_per_atom": 46, "magnetic_order": "none"}, "notes_on_the_results": {"notes": ["Part of La 5d lies far down, among the s bands, which pull its lower mark down to −7.2 eV, so that isn't given as a value.", "Within 1.5 eV of the Fermi level the density of states, per eV and atom and averaged over about 0.1 eV, is highest (4.36) at −1.15 eV. It stays above half of that from −1.48 to −0.98 eV. Within 1.5 eV of the Fermi level it is lowest (0.29) at +1.00 eV."]}, "run_times": {"this_property": ["Our DFT code, r²SCAN single point with density of states, 2 runs (6 atoms, 400 k-points, 2,312-point k-mesh for the density of states): 11 to 16 s each on 16 vCPUs (AMD EPYC).", "Of these, the runs added for the analysis of the shells (methods run: r²SCAN) used 4.3 vCPU-minutes.", "Of these, the runs added for the analysis of the Fermi level (methods run: r²SCAN) used 2.9 vCPU-minutes.", "A calculation may also rest on runs that weren't added for it."]}}